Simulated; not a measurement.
{"material": "amorphous HfSiO₄", "defect": "interstitial H", "method": "These results are calculated by density functional theory, in the hybrid HSE06 unless a key names another functional. The film is modelled by 6 periodic cells, with no surface, which were chosen from 8 for a low energy, a wide gap and few dangling bonds. First the learned potential PET-MAD-S 1.6 quenched them from the melt at about 70 K/ps, with springs to keep hot anions from pairing. r²SCAN then aged each by keeping whichever of over 100 local disturbances lowered it, and r²SCAN+rVV10 relaxed it to zero stress. Plain r²SCAN then relaxed its atoms once more. Each site is a random hollow of a cell. The film only relaxes about the defect, and isn't melted or annealed with it, so an impurity that was there during growth may be bonded otherwise. The search can move the defect by a bond or more, and to another place at each charge. Our plane-wave PAW DFT code relaxed each charge at fixed volume and spin, first in r²SCAN (500 eV) from distorted starts and from the neighbouring charges' structures, and then in HSE06 (450 eV) from the best of those, at Γ. Spin–orbit coupling and zero-point motion are left out. Charged cells have Kumagai and Oba's correction, and vertical levels that of Gake et al., both in our own code, with the film's dielectric constants from perturbation theory in r²SCAN, at Γ in one to three of its cells.", "known_error": "In our tests, mostly on vacancies, H and main-group guests in oxides and nitrides, a site's thermodynamic level in HSE06 moved by 0.05 eV in VASP at the same structures (root mean square), by 0.2 in a cell four times as large, and by 0.2 with 60% more starts, which moved a mean of six sites by 0.1. Most hardly moved, and a few by 1 eV or more. Those starts moved HSE06's vertical levels by 0.4 eV, and formation energies in both HSE06 and r²SCAN by 0.2, apart from two sites in Si₃N₄. Where we compared them, HSE06's gaps of such cells lay from about 1.5 eV under measured ones (SiO₂ and AlN) to about 1 over (Nb₂O₅), so whether a level near an edge is in a real film's gap isn't settled.", "check_against_measurements": "In HSE06, eleven vertical levels in amorphous oxides were 0.9 eV from measured absorption, photoemission and detrapping energies (root mean square), which misses our bar of 0.6, though an absorption also has the attraction that these leave out. The error in a change was 1.2 eV, against 2.1 for predicting none. HSE06's thermodynamic levels in two silicate glasses failed against redox potentials in melts: under 80% of pairs were in order, and changes were worse than predicting none. A melt compensates each charge and these cells don't, and the errors follow the defect's charge, by about 1 eV for each unit.", "definitions": "A level is the Fermi level at which two relaxed charges are equal in energy, whatever barrier lies between them. A vertical level keeps the atoms of its first charge, and has no attraction between electron and hole. Each method's edges are its own highest filled and lowest empty levels of the same cell with nothing added. They can be tail states, and they and the film's own traps can lie on the miscoordinated atoms that a fast quench leaves. U is the level at which a charge gains an electron less that at which it loses one. It is given only at sites where every carrier is on or beside the defect, so its mean needn't be the difference of the mean levels. A carrier counts as spread if under about half of it lies in a sphere of 15 atoms' volume. So small a cell can't hold a shallow, hydrogen-like state. A state with no unpaired electron is spin-restricted. Each method has its own state of each charge, which is the lowest that it found, except that one with a spread carrier has to be 0.7 eV lower to count, and one with a carrier trapped elsewhere 0.5 eV. Charges that weren't tried can be lower, as the film itself can trap further carriers. A bond is any contact within 0.45 Å of the covalent radii's sum that no third atom bridges at over 80°. Formation energies have the Fermi level at the method's own valence edge, and exchange atoms with H₂ molecules. They leave out what the glass itself gained, where undoing the defect shows a gain.", "charges_tried": ["+1", "0", "−1"], "sites": 12, "levels": [{"charges": "+1/0", "above_valence_edge_in_hse06_ev": {"mean": 5.16, "standard_deviation": 0.28, "sites": 12}, "below_conduction_edge_in_hse06_ev": {"mean": 0.78, "standard_deviation": 0.28, "sites": 12}, "above_valence_edge_by_site_in_hse06_ev": [4.94, 5.26, 5.1, 5.39, 4.61, 5.56, 4.87, 5.14, 5.43, 5.11, 5.06, 5.48], "above_valence_edge_where_all_carriers_are_on_or_beside_the_defect_in_hse06_ev": {"mean": 5.38, "standard_deviation": 0.15, "sites": 6}, "above_valence_edge_in_r2scan_ev": {"mean": 4.26, "standard_deviation": 0.26, "sites": 12}, "notes_on_hse06": ["At 6 of the 12 sites a carrier lies mainly on the film's atoms beyond the defect's first neighbours at charge 0, in a trap that the film has anyway or that the defect made.", "At 5 of the 12 sites the spin changes on the atoms beside the H, and hardly on the H itself."]}, {"charges": "0/−1", "above_valence_edge_in_hse06_ev": {"mean": 2.87, "standard_deviation": 0.38, "sites": 12}, "below_conduction_edge_in_hse06_ev": {"mean": 3.07, "standard_deviation": 0.36, "sites": 12}, "above_valence_edge_by_site_in_hse06_ev": [3.23, 2.97, 3.43, 3.25, 3.05, 2.43, 3.05, 2.62, 2.8, 2.49, 2.96, 2.18], "above_valence_edge_where_all_carriers_are_on_or_beside_the_defect_in_hse06_ev": {"mean": 2.71, "standard_deviation": 0.38, "sites": 6}, "above_valence_edge_in_r2scan_ev": {"mean": 2.0, "standard_deviation": 0.34, "sites": 12}, "notes_on_hse06": ["At 6 of the 12 sites a carrier lies mainly on the film's atoms beyond the defect's first neighbours at charge 0, in a trap that the film has anyway or that the defect made.", "At 5 of the 12 sites the spin changes on the atoms beside the H, and hardly on the H itself."]}, {"charges": "+1/−1", "above_valence_edge_in_hse06_ev": {"mean": 4.02, "standard_deviation": 0.17, "sites": 12}, "below_conduction_edge_in_hse06_ev": {"mean": 1.92, "standard_deviation": 0.16, "sites": 12}, "above_valence_edge_by_site_in_hse06_ev": [4.08, 4.11, 4.27, 4.32, 3.83, 4.0, 3.96, 3.88, 4.12, 3.8, 4.01, 3.83], "above_valence_edge_in_r2scan_ev": {"mean": 3.13, "standard_deviation": 0.17, "sites": 12}}], "vertical_levels": [{"from_charge": "0", "to_charge": "+1", "above_valence_edge_in_hse06_ev": {"mean": 3.13, "standard_deviation": 0.81, "sites": 5}, "below_conduction_edge_in_hse06_ev": {"mean": 2.84, "standard_deviation": 0.78, "sites": 5}, "above_valence_edge_by_site_in_hse06_ev": [null, 3.22, null, 3.34, null, 2.55, null, 2.23, 4.31, null, null, null], "notes_on_hse06": ["At 7 of the 12 sites there is no value, as a carrier lay away from the defect, the orbital nearest the gap wasn't the defect's, the changed state wasn't found on it, or a calculation failed. The mean leaves such sites out."]}, {"from_charge": "0", "to_charge": "−1", "above_valence_edge_in_hse06_ev": {"mean": 5.34, "standard_deviation": 0.68, "sites": 2}, "below_conduction_edge_in_hse06_ev": {"mean": 0.59, "standard_deviation": 0.57, "sites": 2}, "above_valence_edge_by_site_in_hse06_ev": [null, null, null, null, null, null, null, 5.82, null, null, null, 4.86], "notes_on_hse06": ["At 10 of the 12 sites there is no value, as a carrier lay away from the defect, the orbital nearest the gap wasn't the defect's, the changed state wasn't found on it, or a calculation failed. The mean leaves such sites out."]}, {"from_charge": "−1", "to_charge": "0", "above_valence_edge_in_hse06_ev": {"mean": 0.21, "standard_deviation": 0.17, "sites": 7}, "below_conduction_edge_in_hse06_ev": {"mean": 5.78, "standard_deviation": 0.19, "sites": 7}, "above_valence_edge_by_site_in_hse06_ev": [null, 0.35, 0.29, 0.42, 0.29, null, null, 0.07, 0.03, null, -0.01, null], "notes_on_hse06": ["At 5 of the 12 sites there is no value, as a carrier lay away from the defect, the orbital nearest the gap wasn't the defect's, the changed state wasn't found on it, or a calculation failed. The mean leaves such sites out.", "At 1 of the 12 sites it lies within the valence band."]}], "u_by_charge_in_hse06_ev": {"0": {"mean": -2.67, "standard_deviation": 0.46, "sites": 6}}, "states_in_hse06": [{"charge": "+1", "sites_by_where_its_carriers_lie": {"on or beside the defect": 12}, "sites_where_it_is_the_lowest_of_the_charges_tried_somewhere_in_the_gap": 12, "sites_by_unpaired_electrons": {"0": 12}, "bonds_of_the_added_H": {"O": {"mean_number": 1.0, "mean_length_angstrom": 0.98}}, "formation_energy_in_hse06_ev": {"mean": -3.53, "standard_deviation": 0.23, "sites": 12}, "formation_energy_in_r2scan_ev": {"mean": -2.65, "standard_deviation": 0.23, "sites": 12}}, {"charge": "0", "sites_by_where_its_carriers_lie": {"some trapped elsewhere in the film": 6, "on or beside the defect": 6}, "sites_where_it_is_the_lowest_of_the_charges_tried_somewhere_in_the_gap": 0, "sites_by_unpaired_electrons": {"1": 12}, "sites_by_element_with_most_spin": {"Hf": 10, "Si": 1, "H": 1}, "the_guests_spin_and_bonds_are_of": "the 6 of these sites with no carrier elsewhere", "spin_on_the_added_H_where_the_state_has_unpaired_electrons": {"mean": 0.16, "standard_deviation": 0.35, "sites": 6}, "bonds_of_the_added_H": {"O": {"mean_number": 0.8, "mean_length_angstrom": 0.97}}, "formation_energy_in_hse06_ev": {"mean": 1.63, "standard_deviation": 0.35, "sites": 12}, "formation_energy_in_r2scan_ev": {"mean": 1.61, "standard_deviation": 0.31, "sites": 12}}, {"charge": "−1", "sites_where_it_is_the_lowest_of_the_charges_tried_somewhere_in_the_gap": 12, "sites_by_unpaired_electrons": {"0": 12}, "bonds_of_the_added_H": {"Hf": {"mean_number": 1.1, "mean_length_angstrom": 2.06}, "Si": {"mean_number": 0.5, "mean_length_angstrom": 1.5}}, "formation_energy_in_hse06_ev": {"mean": 4.5, "standard_deviation": 0.36, "sites": 12}, "formation_energy_in_r2scan_ev": {"mean": 3.62, "standard_deviation": 0.35, "sites": 12}}], "film": {"cells": 6, "atoms_in_a_cell": {"Hf": 18, "O": 72, "Si": 18}, "atoms_of_all_its_cells_by_number_of_bonds_in_r2scan": {"Hf": {"5": 20, "6": 59, "7": 25, "8": 4}, "O": {"2": 219, "3": 196, "4": 17}, "Si": {"4": 107, "5": 1}}, "density_in_r2scan_rvv10_g_per_cm3": 5.42, "static_dielectric_constant_in_r2scan": 9.19, "electronic_dielectric_constant_in_r2scan": 3.09, "gap_in_hse06_ev": 5.94, "gap_in_r2scan_ev": 4.77, "cells_found_to_trap_one_hole_stably_with_nothing_added_in_hse06": "6 of 6", "level_of_that_hole_above_valence_edge_in_hse06_ev": {"mean": 0.82, "standard_deviation": 0.19, "sites": 6}, "cells_found_to_trap_one_electron_stably_with_nothing_added_in_hse06": "6 of 6", "level_of_that_electron_above_valence_edge_in_hse06_ev": {"mean": 5.36, "standard_deviation": 0.13, "sites": 6}}, "run_times": ["a batch of r²SCAN relaxations in our DFT code, 242 runs (108 to 109 atoms): 13 to 1,296 s each on 16 vCPUs (AMD EPYC).", "a batch of HSE06 relaxations in our DFT code, 60 runs (2 to 109 atoms): 13 to 804 s each on 16 vCPUs (AMD EPYC).", "a batch of HSE06 single points in our DFT code, 9 runs (109 atoms): 47 to 2,255 s each on 16 vCPUs (AMD EPYC)."]}